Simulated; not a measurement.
{"formula": "RbNa2MnBr6", "space_group": "P1", "property": "electric field gradients and quadrupole couplings", "method": {"name": "r²SCAN+U+rVV10 (U = 1.7 eV on Mn)", "program": "dft", "known_error": "In our tests on 74 crystals, none a known magnet or with a U, 83 quadrupole couplings lay typically 10% from the measured ones, but small ones can be far off, and in four salts with nearly degenerate d orbitals Fe's Mössbauer splittings were mostly 1.6 to 3 times too large."}, "notes": ["The gradients are for atoms at rest. Vzz is the tensor's principal value of largest size. A coupling is the size of eQVzz/h, for the isotope's tabulated quadrupole moment Q (Stone, IAEA, INDC(NDS)-0833, 2021). A site's number counts its element's sites in the structure's order.", "The gradients are those of the magnetic state, whose order, uneven filling of the orbitals or slight distortion can give a site a gradient or an asymmetry that the structure's symmetry forbids. Where it makes a site's atoms differ, the largest is given. An NQR line leaves out the hyperfine field of that order, which would split it.", "The remaining notes are on the crystal's structure and ground state.", "In our tests on five chlorides and bromides, the gap in r²SCAN with a U was up to 1.5 eV too narrow.", "r²SCAN+U+rVV10 can choose the wrong magnetic order, or give one to a crystal that really has none."], "caution": "Some of these results are doubtful; see the notes after them.", "values": {"sites": {"Rb": {"Vzz_1e21_V_per_m2": -1.79, "asymmetry": 0.55, "isotope": "87Rb", "quadrupole_coupling_size_MHz": 5.77, "highest_NQR_line_MHz": 3.03}, "Na1": {"Vzz_1e21_V_per_m2": -0.64, "asymmetry": 0.97, "isotope": "23Na", "quadrupole_coupling_size_MHz": 1.62, "highest_NQR_line_MHz": 0.927}, "Na2": {"Vzz_1e21_V_per_m2": 0.61, "asymmetry": 0.37, "isotope": "23Na", "quadrupole_coupling_size_MHz": 1.53, "highest_NQR_line_MHz": 0.781}, "Mn": {"Vzz_1e21_V_per_m2": -1.98, "asymmetry": 0.95, "isotope": "55Mn", "quadrupole_coupling_size_MHz": 15.8, "highest_NQR_line_MHz": 4.2}, "Br1": {"Vzz_1e21_V_per_m2": 20.3, "asymmetry": 0.28, "Vzz_axis": "towards a neighbouring Mn", "isotope": "79Br", "quadrupole_coupling_size_MHz": 152, "highest_NQR_line_MHz": 76.9}, "Br2": {"Vzz_1e21_V_per_m2": 35.0, "asymmetry": 0.24, "Vzz_axis": "towards a neighbouring Mn", "isotope": "79Br", "quadrupole_coupling_size_MHz": 261, "highest_NQR_line_MHz": 132}, "Br3": {"Vzz_1e21_V_per_m2": 29.1, "asymmetry": 0.2, "Vzz_axis": "towards a neighbouring Mn", "isotope": "79Br", "quadrupole_coupling_size_MHz": 217, "highest_NQR_line_MHz": 109}, "Br4": {"Vzz_1e21_V_per_m2": -4.63, "asymmetry": 0.87, "Vzz_axis": "at 64° to its shortest bond (to Na)", "isotope": "79Br", "quadrupole_coupling_size_MHz": 34.6, "highest_NQR_line_MHz": 19.3}, "Br5": {"Vzz_1e21_V_per_m2": 23.1, "asymmetry": 0.32, "Vzz_axis": "towards a neighbouring Mn", "isotope": "79Br", "quadrupole_coupling_size_MHz": 173, "highest_NQR_line_MHz": 87.8}, "Br6": {"Vzz_1e21_V_per_m2": 35.4, "asymmetry": 0.15, "Vzz_axis": "towards a neighbouring Mn", "isotope": "79Br", "quadrupole_coupling_size_MHz": 264, "highest_NQR_line_MHz": 133}}}, "structure": {"cell": {"a": 6.995, "b": 7.196, "c": 7.202, "alpha": 68.04, "beta": 68.03, "gamma": 74.34}, "sites": [["Rb", "1a", 0, 0, 0], ["Na", "1a", 0.2596, 0.1997, 0.3168], ["Na", "1a", 0.6445, 0.6721, 0.9161], ["Mn", "1a", 0.1907, 0.6141, 0.6024], ["Br", "1a", 0.0449, 0.5047, 1.0054], ["Br", "1a", 0.4216, 0.8146, 0.6077], ["Br", "1a", 0.4881, 0.4426, 0.3699], ["Br", "1a", 0.5001, 0.0533, 0.9818], ["Br", "1a", 0.9414, 0.9381, 0.5112], ["Br", "1a", 0.9458, 0.4293, 0.5948]], "relaxed_in": "r²SCAN+U+rVV10 (U = 1.7 eV on Mn)", "starting_structure": "a calculated one from the Alexandria database"}, "ground_state": {"method": "r²SCAN+U+rVV10", "program": "dft", "energy_above_hull_meV_per_atom": 99, "magnetic_order": "ferromagnetic"}, "notes_on_the_results": {"notes": ["By Löwdin's projections, Br2's p orbital along the axis of Vzz holds 1.63 electrons, and the two across it 1.94 each on average; Br3's p orbital along the axis of Vzz holds 1.70 electrons, and the two across it 1.93 each on average; Br6's p orbital along the axis of Vzz holds 1.62 electrons, and the two across it 1.93 each on average. These counts move charge from anions to cations, so they compare only between sites with like neighbours, and to about 0.03 electron. In our tests such counts followed large changes of a gradient, but not always those of about 10%.", "Where the asymmetry is near 1, Vzz's sign and axis say little.", "The remaining notes are on the crystal's structure and ground state.", "The crystal's relaxation moved far from the starting structure.", "The electrons with a U may settle in several states, and this is the lowest that a search found in this cell."]}, "run_times": {"this_property": ["r²SCAN+U+rVV10 single point with electric field gradients (10 atoms, 192 k-points, spin-polarised): 89 s on 16 vCPUs (Intel Xeon).", "r²SCAN+U+rVV10 single point (10 atoms, 192 k-points, spin-polarised): 2.3 min on 16 vCPUs (Intel Xeon).", "Together these used 61 vCPU-minutes."]}}